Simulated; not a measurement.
{"formula": "Cd2OS", "space_group": "Cmc2_1", "property": "band gap", "method": {"name": "HSE06, without phonons or spin–orbit coupling, but for the values that name the coupling", "program": "dft", "known_error": "In our tests on 150 semiconductors to which it gave 1 to 4 eV, HSE06 missed the measured gap by 0.3 eV on average, and was up to about 1 eV too narrow in ionic ones."}, "notes": ["HSE06's band edges were sought on its k-mesh, at points where the ground state's bands lie at or near their edges, and where its own levels pointed to a narrower gap. So a place that symmetry doesn't fix is usually taken from those bands, and is only rough.", "Coordinates of k are in the reciprocal axes of the conventional cell."], "caution": "The crystal's structure or ground state is in some doubt; see the notes after the results.", "values": {"band_gap_eV": 1.07, "gap_type": "indirect", "valence_top_at": "near k = (0, 0.78, 0)", "conduction_bottom_at": "Γ", "least_direct_gap_eV": 1.15, "least_direct_gap_at": "Γ", "band_gap_with_spin_orbit_eV": 1.06}, "structure": {"cell": {"a": 3.66, "b": 13.643, "c": 6.087}, "sites": [["Cd", "4a", 0, 0.0644, 0], ["Cd", "4a", 0, 0.3306, 0.0594], ["O", "4a", 0, 0.0795, 0.6419], ["S", "4a", 0, 0.3188, 0.6351]], "relaxed_in": "r²SCAN", "starting_structure": "a calculated one from the Open Quantum Materials Database"}, "ground_state": {"method": "r²SCAN", "program": "dft", "energy_above_hull_meV_per_atom": 94, "band_gap_eV": 0.48, "magnetic_order": "none"}, "notes_on_the_results": {"notes": ["The gap with spin–orbit coupling is HSE06's, less the 0.01 eV that the coupling takes from the gap in r²SCAN on this structure.", "The remaining notes are on the crystal's structure and ground state.", "Another structure of this formula, one from Alexandria in space group I-42d, lies 22 meV per atom below the crystal."]}, "run_times": {"this_property": ["HSE06 single point with band energies (8 atoms, 135 k-points, bands at 4 k-points): 57 s on 16 vCPUs (AMD EPYC).", "r²SCAN+SOC single point with band energies (8 atoms, 135 k-points, with a search for the band edges over many further k-points): 24 s on 16 vCPUs (AMD EPYC).", "Together these used 22 vCPU-minutes.", "Of these, the runs added for a study of the band edges with spin–orbit coupling (methods run: r²SCAN+SOC) used 6.4 vCPU-minutes.", "A calculation may also rest on runs that weren't added for it."]}}